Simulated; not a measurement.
{"formula": "Ca2MgFe(CO3)4", "space_group": "P-1", "property": "Bader charges", "method": {"name": "r²SCAN+U (U = 2.5 eV on Fe), with Bader's analysis of the density", "program": "our DFT code", "known_error": "In our tests on over 100 crystals, our DFT code's and VASP's mean charges of an element differed by 0.01 e in the median, and by about 0.3 e at most, in perchlorates, where our DFT code's match a calculation with all the electrons."}, "notes": ["A Bader charge is not an oxidation state: in a salt it's usually smaller, and in an alloy it also counts how the atoms share the space.", "Our own script averages the atoms' charges, and gives any maximum of the density on a bond between two like atoms of a non-metal or metalloid to those atoms.", "The remaining notes are on the crystal's structure and ground state.", "In our tests on oxides, the gap in r²SCAN with a U missed measured ones by 0.5 eV on average, and was about as often too wide as too narrow.", "r²SCAN+U can choose the wrong magnetic order, or give one to a crystal that really has none."], "caution": "The crystal's structure or ground state is in some doubt; see the notes after the results.", "values": {"mean_charges_e": {"Ca": 1.67, "Mg": 1.78, "Fe": 1.56, "C": 2.38, "O": -1.35}, "mean_basin_volumes_Å3": {"Ca": 11.9, "Mg": 4.7, "Fe": 9.6, "C": 3.0, "O": 13.8}}, "structure": {"cell": {"a": 4.834, "b": 6.027, "c": 7.738, "alpha": 106.51, "beta": 90.07, "gamma": 90.61}, "sites": [["Ca", "1a", 0, 0, 0], ["Ca", "1h", 0.5, 0.5, 0.5], ["Mg", "1b", 0, 0, 0.5], ["Fe", "1e", 0.5, 0.5, 0], ["C", "2i", 0.0019, 0.4863, 0.755], ["C", "2i", 0.5004, 0.0125, 0.7413], ["O", "2i", 0.1137, 0.3449, 0.6172], ["O", "2i", 0.1543, 0.6169, 0.8805], ["O", "2i", 0.2355, 0.0032, 0.2737], ["O", "2i", 0.2624, 0.4963, 0.2351], ["O", "2i", 0.342, 0.8876, 0.6172], ["O", "2i", 0.3928, 0.1472, 0.8848]], "relaxed_in": "r²SCAN+U (U = 2.5 eV on Fe)", "starting_structure": "a calculated one from the Materials Project"}, "ground_state": {"method": "r²SCAN+U", "program": "our DFT code", "energy_above_hull_meV_per_atom": 1, "magnetic_order": "ferromagnetic", "kind_of_order_is_decided_in_this_method": false}, "notes_on_the_results": {"notes": ["The remaining notes are on the crystal's structure and ground state.", "The magnetic order is undecided, since the lowest states are too close to rank with confidence.", "The gap depends on the order: in r²SCAN+U and on the same k-points, another state, with opposed spins and no net moment, has a gap that is 0.09 eV wider."]}, "run_times": {"this_property": ["Our DFT code, r²SCAN+U single point with Bader charges (20 atoms, 192 k-points, spin-polarised): 52 s on 16 vCPUs (AMD EPYC)."]}}